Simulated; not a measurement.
{"formula": "Ca5Ga2As6", "space_group": "Pbam", "property": "Seebeck coefficient against doping and temperature", "of": {"carriers": "electrons"}, "method": {"name": "Boltzmann equation at a constant relaxation time, on r²SCAN's bands with spin–orbit coupling", "program": "The DFT code and BoltzTraP2 26.3.1", "known_error": "In our tests on 18 doped crystals with gaps under 1 eV in r²SCAN, it missed 76 measured coefficients by 24 μV/K in the median, and nine in ten by under 100. Our checks add no k-points between the lines that a note describes, so a value can occasionally be off by several times what they show, above all where many bands cross near an edge, as in a supercell."}, "notes": ["The undoped values hang on the gap, and the coefficient above all on the assumption that electrons and holes have the same relaxation time. At 300 K they hold only for a perfect crystal, since a real one's defects can outnumber so few carriers.", "Each mass is that of one parabolic band with as many electrons and the same conductivity or Seebeck coefficient. Those are of the electrons alone, and count the undoped crystal's own among them.", "While one sign of carrier conducts, the coefficient depends on how the relaxation time changes with energy, and not on its length. The second set of values has scattering in proportion to the density of states, which in doped crystals missed measurements by more, nearly always falling short, and sometimes had the wrong sign.", "The highest power factor is sought among the dopings of 10¹⁷ to 10²¹ per cm³ that give the coefficient the carriers' own sign, and leave the Fermi level within 0.5 eV of the gap.", "Doping only moves the Fermi level in the static crystal's bands, which is crude at 10²¹ per cm³. Phonon drag and polarons are left out, and whether the crystal can be so doped or so heated isn't calculated."], "caution": "Some of these results are doubtful; see the notes after them.", "structure": {"cell": {"a": 11.38, "b": 13.171, "c": 4.144}, "sites": [["Ca", "2a", 0, 0, 0], ["Ca", "4g", 0.0888, 0.2518, 0], ["Ca", "4g", 0.175, 0.5145, 0], ["Ga", "4h", 0.1723, 0.7121, 0.5], ["As", "4g", 0.1613, 0.8185, 0], ["As", "4h", 0.019, 0.407, 0.5], ["As", "4h", 0.1561, 0.0976, 0.5]], "relaxed_in": "r²SCAN", "starting_structure": "a measured one from the Crystallography Open Database"}, "values": {"net_doping_per_cm3": [1e+18, 1e+19, 1e+20, 1e+21], "seebeck_coefficient_microvolt_per_K": {"300 K": [-446, -256, -99, -13], "600 K": [-161, -315, -157, -26], "900 K": [-58, -145, -188, -41]}, "seebeck_coefficient_with_scattering_by_density_of_states_microvolt_per_K": {"300 K": [-374, -187, -68, 15], "600 K": [-269, -274, -117, 23], "900 K": [-135, -183, -146, 15]}, "seebeck_coefficient_by_axis_microvolt_per_K": {"a": {"300 K": [-401, -210, -62, -43], "600 K": [-327, -294, -133, -65], "900 K": [-219, -250, -191, -83]}, "b": {"300 K": [-454, -264, -99, -13], "600 K": [-360, -334, -154, -25], "900 K": [-268, -283, -190, -40]}, "c": {"300 K": [-447, -257, -101, -10], "600 K": [-50, -302, -160, -22], "900 K": [37, -67, -186, -38]}}, "conductivity_over_relaxation_time_1e18_per_ohm_m_s": {"300 K": [0.087, 0.85, 7.6, 38], "600 K": [0.28, 0.8, 6.9, 36], "900 K": [1.4, 1.6, 6.2, 33]}, "conductivity_over_relaxation_time_by_axis_1e18_per_ohm_m_s": {"a": {"300 K": [0.019, 0.18, 0.96, 6.3], "600 K": [0.033, 0.12, 0.83, 5.9], "900 K": [0.13, 0.17, 0.74, 5.3]}, "b": {"300 K": [0.1, 1.0, 9.6, 45], "600 K": [0.27, 0.96, 8.5, 42], "900 K": [1.2, 1.6, 7.5, 39]}, "c": {"300 K": [0.14, 1.4, 12, 64], "600 K": [0.53, 1.3, 11, 61], "900 K": [2.8, 3.0, 10, 55]}}, "undoped_seebeck_coefficient_microvolt_per_K": {"300 K": null, "600 K": -72, "900 K": -46}, "undoped_seebeck_coefficient_with_scattering_by_density_of_states_microvolt_per_K": {"300 K": -494, "600 K": -226, "900 K": -128}, "undoped_seebeck_coefficient_by_axis_microvolt_per_K": {"a": {"300 K": -560, "600 K": -302, "900 K": -213}, "b": {"300 K": -492, "600 K": -330, "900 K": -265}, "c": {"300 K": null, "600 K": 51, "900 K": 49}}, "undoped_conductivity_over_relaxation_time_1e18_per_ohm_m_s": {"300 K": 0.0026, "600 K": 0.26, "900 K": 1.4}, "undoped_conductivity_over_relaxation_time_by_axis_1e18_per_ohm_m_s": {"a": {"300 K": 0.00041, "600 K": 0.028, "900 K": 0.13}, "b": {"300 K": 0.0023, "600 K": 0.23, "900 K": 1.1}, "c": {"300 K": 0.0052, "600 K": 0.52, "900 K": 2.8}}, "undoped_carriers_of_each_sign_per_cm3": {"300 K": 1.9e+16, "600 K": 2.1e+18, "900 K": 1.3e+19}, "fermi_level_above_the_conduction_band_bottom_eV": {"300 K": [-0.07, 0.0, 0.1, 0.41], "600 K": [-0.14, -0.07, 0.07, 0.4], "900 K": [-0.15, -0.12, 0.03, 0.37]}, "conductivity_mass_in_electron_masses": {"300 K": [0.33, 0.33, 0.37, 0.73], "600 K": [0.38, 0.38, 0.41, 0.78], "900 K": [0.44, 0.44, 0.46, 0.85]}, "seebeck_mass_in_electron_masses": {"300 K": [0.7, 0.72, 0.76, 0.42], "600 K": [0.72, 0.72, 0.7, 0.43], "900 K": [0.68, 0.68, 0.67, 0.46]}, "highest_power_factor_over_relaxation_time_1e10_W_per_m_K2_s": {"300 K": 8.1, "600 K": 17, "900 K": 23}, "doping_at_that_power_factor_per_cm3": {"300 K": 5e+19, "600 K": 9e+19, "900 K": 1e+20}, "seebeck_coefficient_at_that_power_factor_microvolt_per_K": {"300 K": -137, "600 K": -162, "900 K": -162}, "gap_of_these_bands_eV": 0.37}, "ground_state": {"method": "r²SCAN", "program": "dft", "energy_above_hull_meV_per_atom": 0, "magnetic_order": "none"}, "notes_on_the_results": {"notes": ["The undoped crystal's own electrons and holes change the coefficient by 10 μV/K or more up to 10¹⁹ per cm³ at 600 K and up to 10¹⁹ at 900 K, and the second set's often at heavier doping and lower temperature too. Those values hang on the gap, and on giving electrons and holes the same relaxation time. r²SCAN usually makes a gap too narrow. HSE06 gives these bands a gap of 0.69 eV.", "The bands have a gap of 0.37 eV, against a gap of 0.38 eV without spin–orbit coupling.", "The sums count the calculated bands' states within 1.2 eV of the band edges, with BoltzTraP2's limit on the Fermi function's argument (fd._FD_XMAX) set to 60. For the second set, our script finds the mean squared velocity at each energy in bins of 0.005 meV, on up to eight randomly shifted k-meshes.", "BoltzTraP2 interpolated the bands from 508 k-points that symmetry leaves distinct, and misses further points near the edges by about 1 meV. The crystal's lattice planes lie up to 13.2 Å apart, so each k-point near a band edge was put on a line of 16 across the zone, at right angles to those planes. As a check, the sums were repeated with lines of half as many, and with a Fourier series that is smoother from one line to the next, each time with other random shifts. That changes the given tables of Seebeck coefficients and conductivities by 5% or less, with a coefficient's size taken as at least 86 μV/K and at most 500. Any that it changes by over 5%, or doesn't give, is null, as is an axis's coefficient wherever its conductivity is. So is any mass or power factor that rests on one, or itself changes by over 10%, or whose best doping isn't settled.", "The values without an axis are for grains of all orientations side by side. It can conduct under 5% as well along a as it does at best, so the coefficient there is of little use, and a few carriers of the other sign can set it.", "The remaining notes are on the crystal's structure and ground state.", "In r²SCAN, a gap as narrow as this crystal's is often half the real one, or less."]}, "run_times": {"this_property": ["r²SCAN+SOC single point with band energies, 4 runs (26 atoms, 32 k-points): from 86 s (bands at 14 k-points) to 3.6 min (bands at 54 k-points) on 16 vCPUs (Intel Xeon), summing to 8.9 min.", "r²SCAN+SOC single point with band energies, 4 runs (26 atoms, 32 k-points): from 3.3 min (bands at 95 k-points) to 6.6 min (bands at 96 k-points) on 16 vCPUs (Intel Xeon), summing to 21 min.", "BoltzTraP2, band interpolation and Boltzmann transport, 3 runs (26 atoms, 16 bands): from 14 s to 20 s (both of those: 508 irreducible k-points) on 4 vCPUs (AMD EPYC), summing to 49 s.", "Together these used 7.9 vCPU-hours."]}}